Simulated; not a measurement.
{"formula": "PbFe(TeO3)2", "space_group": "C2/c", "property": "electric field gradients and quadrupole couplings", "method": {"name": "r²SCAN+U+rVV10 (U = 2.5 eV on Fe)", "program": "dft", "known_error": "In our tests on 74 crystals, none a known magnet or with a U, 83 quadrupole couplings lay typically 10% from the measured ones, but small ones can be far off, and in four salts with nearly degenerate d orbitals Fe's Mössbauer splittings were mostly 1.6 to 3 times too large."}, "notes": ["The gradients are for atoms at rest. Vzz is the tensor's principal value of largest size. A coupling is the size of eQVzz/h, for the isotope's tabulated quadrupole moment Q (Stone, IAEA, INDC(NDS)-0833, 2021). A site's number counts its element's sites in the structure's order.", "Spin–orbit coupling is left out, which can move the gradients at and beside Pb and Te. In our tests it moved some heavy elements' by next to nothing, and Bi's in Bi₂Se₃ by over half.", "We haven't compared a gradient at Pb with measurement, so the known error doesn't cover it.", "The gradients are those of the magnetic state, whose order, uneven filling of the orbitals or slight distortion can give a site a gradient or an asymmetry that the structure's symmetry forbids. Where it makes a site's atoms differ, the largest is given. An NQR line leaves out the hyperfine field of that order, which would split it.", "The remaining notes are on the crystal's structure and ground state.", "In our tests on oxides, the gap in r²SCAN with a U missed measured ones by 0.5 eV on average, and was about as often too wide as too narrow.", "r²SCAN+U+rVV10 can choose the wrong magnetic order, or give one to a crystal that really has none."], "caution": "Some of these results are doubtful; see the notes after them.", "structure": {"cell": {"a": 9.29, "b": 12.361, "c": 5.969, "beta": 97.62}, "sites": [["Pb", "4e", 0, 0.1228, 0.25], ["Fe", "4e", 0, 0.736, 0.25], ["Te", "8f", 0.205, 0.4009, 0.2294], ["O", "8f", 0.1016, 0.2911, 0.0518], ["O", "8f", 0.1553, 0.1879, 0.61], ["O", "8f", 0.1768, 0.0423, -0.0271]], "relaxed_in": "r²SCAN+U+rVV10 (U = 2.5 eV on Fe)", "starting_structure": "a calculated one from the Alexandria database"}, "values": {"sites": {"Pb": {"Vzz_1e21_V_per_m2": -8.18, "asymmetry": 0.57}, "Fe": {"Vzz_1e21_V_per_m2": 8.79, "asymmetry": 0.94}, "Te": {"Vzz_1e21_V_per_m2": -45.3, "asymmetry": 0.16}, "O1": {"Vzz_1e21_V_per_m2": 9.35, "asymmetry": 0.72, "Vzz_axis": "towards a neighbouring Te", "isotope": "17O", "quadrupole_coupling_size_MHz": 5.79, "highest_NQR_line_MHz": 1.6}, "O2": {"Vzz_1e21_V_per_m2": 11.6, "asymmetry": 0.34, "Vzz_axis": "towards a neighbouring Te", "isotope": "17O", "quadrupole_coupling_size_MHz": 7.19, "highest_NQR_line_MHz": 2.11}, "O3": {"Vzz_1e21_V_per_m2": 11.3, "asymmetry": 0.02, "Vzz_axis": "towards a neighbouring Te", "isotope": "17O", "quadrupole_coupling_size_MHz": 6.97, "highest_NQR_line_MHz": 2.09}}}, "ground_state": {"method": "r²SCAN+U+rVV10", "program": "dft", "energy_above_hull_meV_per_atom": 107, "magnetic_order": "ferromagnetic", "kind_of_order_is_decided_in_this_method": false}, "notes_on_the_results": {"notes": ["By Löwdin's projections, O1's p orbital along the axis of Vzz holds 1.52 electrons, and the two across it 1.80 each on average; O2's p orbital along the axis of Vzz holds 1.48 electrons, and the two across it 1.80 each on average; O3's p orbital along the axis of Vzz holds 1.46 electrons, and the two across it 1.78 each on average. These counts move charge from anions to cations, so they compare only between sites with like neighbours, and to about 0.03 electron. In our tests such counts followed large changes of a gradient, but not always those of about 10%.", "Where the asymmetry is near 1, Vzz's sign and axis say little.", "The remaining notes are on the crystal's structure and ground state.", "The crystal's strongest bonds, judged by their lengths, formed layers before its relaxation, and now form a three-dimensional network.", "The magnetic order is undecided, since the lowest states are too close to rank with confidence.", "The gap depends on the order: in r²SCAN+U+rVV10 and on the same k-points, another state, with opposed spins and no net moment, has a gap that is 0.05 eV wider.", "The electrons with a U may settle in several states, and this is the lowest that a search found in this cell."]}, "run_times": {"this_property": ["r²SCAN+U+rVV10 single point with electric field gradients (20 atoms, 120 k-points, spin-polarised): 1.7 min on 16 vCPUs (Intel Xeon).", "r²SCAN+U+rVV10 single point (20 atoms, 120 k-points, spin-polarised): 66 s on 16 vCPUs (Intel Xeon).", "Together these used 45 vCPU-minutes."]}}